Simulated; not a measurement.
{"formula": "La2ScAlS6", "space_group": "P2_1/c", "property": "lattice thermal conductivity", "of": {"temperature_K": 600}, "method": {"name": "the phonons' Boltzmann equation with three-phonon, four-phonon and isotope scattering, and wave-like tunnelling between branches, on forces from r²SCAN", "program": "The DFT code, phono3py 4.13 and FourPhonon 1.3, with our own scripts for the force constants", "known_error": "In our test of r²SCAN near 300 K on 7 crystals with such strongly damped phonons, it was typically a factor of 1.4 from the measured value, and mostly too low."}, "notes": ["The crystal is taken as perfectly ordered, and any mixing of its elements on one kind of site, as in a solid solution, would usually lower the conductivity, and greatly if their masses differ widely.", "The conductivity is a mean over directions, for the perfect lattice as it is at 0 K, whether or not that survives to this temperature.", "The force constants were fitted to the forces in 70 randomly displaced supercells, with Born charges found by perturbation theory with r²SCAN.", "The strongest bonds set the cubic forces' share, which says little of a loosely held atom.", "The carriers' medians are weighted by the heat that each mode carries, and that of the free path needn't be the product of the other two. These medians follow whichever modes still carry the heat, so more scattering can raise them.", "Branches are counted from the lowest at each wavevector.", "The phonons' mesh has 315 wavevectors, and a listed mode's share of the heat is that of all its equivalent wavevectors together. The modes nearest Γ also stand for the longer waves that the mesh misses, so their shares, and those of the lowest frequencies, depend on the mesh.", "Tunnelling between branches is in the conductivity, and is left out of the shares of the heat and of the medians.", "An element's sites are numbered in the order in which the structure lists them.", "Wavevectors q are in the reciprocal axes of the conventional cell.", "The remaining notes are on the crystal's structure and ground state.", "The gap in r²SCAN is typically 20 to 30% too narrow, by our tests."], "caution": "Some of these results are doubtful; see the notes after them.", "structure": {"cell": {"a": 6.523, "b": 7.056, "c": 11.451, "beta": 124.4}, "sites": [["La", "4e", 0.282, 0.0912, 0.752], ["Sc", "2a", 0, 0, 0], ["Al", "2d", 0.5, 0, 0.5], ["S", "4e", 0.1547, 0.0204, 0.2585], ["S", "4e", 0.2449, 0.6839, 0.0508], ["S", "4e", 0.3709, 0.1977, 0.052]], "relaxed_in": "r²SCAN", "starting_structure": "a calculated one from the Alexandria database"}, "values": {"conductivity_W_per_m_K": 1.4, "conductivity_by_axis_W_per_m_K": {"a": 1.2, "b": 1.3, "c": 1.5}, "principal_conductivities_W_per_m_K": [1.2, 1.3, 1.6], "isotopically_pure_conductivity_W_per_m_K": 1.4, "conductivity_in_100_nm_grains_W_per_m_K": 1.2, "conductivity_by_axis_within_one_100_nm_grain_W_per_m_K": {"a": 1.1, "b": 1.1, "c": 1.3}, "frequency_below_which_heat_is_carried_in_100_nm_grains_cm-1": {"50%": 54, "90%": 270}, "percent_of_heat_by_the_lowest_three_branches_in_100_nm_grains": 61, "lattice_thermal_diffusivity_mm2_per_s": 0.74, "isochoric_heat_capacity_MJ_per_m3_K": 1.86, "heat_carriers": {"median_free_path_nm": 12, "median_speed_km_per_s": 2.6, "median_lifetime_ps": 4.4, "percent_of_heat_capacity_that_carries_half_the_heat": 0.61}, "frequency_below_which_heat_is_carried_cm-1": {"50%": 49, "90%": 238}, "percent_of_heat_by_frequency_cm-1": {"0 to 50": 50, "50 to 100": 26, "100 to 150": 6, "150 to 200": 5, "200 to 250": 3, "250 to 300": 3, "300 to 350": 3, "over 350": 3}, "percent_of_heat_by_branch": {"1": 19, "2": 24, "3": 24, "4": 3, "5": 1, "6": 1, "7 to 60": 28}, "modes_that_carry_the_most_heat": [{"branch": 3, "at": "q = (1/9, 0, −1/5)", "equivalent_wavevectors": 2, "frequency_cm-1": 35, "speed_km_per_s": 5.1, "lifetime_ps": 12, "percent_of_heat": 3.7}, {"branch": 3, "at": "q = (1/9, 0, 0)", "equivalent_wavevectors": 2, "frequency_cm-1": 37, "speed_km_per_s": 5.1, "lifetime_ps": 11, "percent_of_heat": 3.4}, {"branch": 2, "at": "q = (0, 1/7, 0)", "equivalent_wavevectors": 2, "frequency_cm-1": 24, "speed_km_per_s": 3.5, "lifetime_ps": 21, "percent_of_heat": 3.3}, {"branch": 2, "at": "q = (0, 0, 1/5)", "equivalent_wavevectors": 2, "frequency_cm-1": 25, "speed_km_per_s": 3.5, "lifetime_ps": 19, "percent_of_heat": 2.7}, {"branch": 3, "at": "q = (0, 1/7, 1/5)", "equivalent_wavevectors": 4, "frequency_cm-1": 56, "speed_km_per_s": 4.8, "lifetime_ps": 5.9, "percent_of_heat": 2.7}, {"branch": 3, "at": "q = (0, 0, 1/5)", "equivalent_wavevectors": 2, "frequency_cm-1": 40, "speed_km_per_s": 5.1, "lifetime_ps": 7.7, "percent_of_heat": 2.4}, {"branch": 1, "at": "q = (1/9, 0, −1/5)", "equivalent_wavevectors": 2, "frequency_cm-1": 19, "speed_km_per_s": 2.9, "lifetime_ps": 24, "percent_of_heat": 2.3}, {"branch": 3, "at": "q = (0, 1/7, 0)", "equivalent_wavevectors": 2, "frequency_cm-1": 37, "speed_km_per_s": 5.1, "lifetime_ps": 6.7, "percent_of_heat": 2.2}], "heat_capacity_weighted_anharmonic_linewidth_percent_of_frequency": 5.8, "cubic_forces_at_classical_thermal_displacements_percent_of_harmonic": 25, "four_phonon_percent_of_heat_carrying_phonons_scattering": 12, "tunnelling_percent_of_conductivity": 33}, "ground_state": {"method": "r²SCAN", "program": "dft", "energy_above_hull_meV_per_atom": 28, "magnetic_order": "none"}, "notes_on_the_results": {"notes": ["The direction of the lowest principal value lies 3° from a.", "The conductivity would be 9% higher without four-phonon scattering, and unchanged in the relaxation-time approximation.", "Our own correction for the longest sound waves, which phono3py's mesh samples poorly, gives 11% of the conductivity.", "The grains' walls are taken to scatter every phonon. The conductivity in grains includes 0.46 W/(m K) of tunnelling, which was calculated again with the walls' scattering added to the modes' widths. The values by axis within one grain include tunnelling.", "Tunnelling isn't calculated again for the mean values without four-phonon scattering and with one isotope of each element, but is held at 0.46 W/(m K).", "By the fitted force constants, the lowest optical mode at Γ is 68 cm⁻¹, with 71% of its kinetic energy on La and 19% on S; and the lowest mode of the waves that double the cell, at q = (1/2, 0, 0), is 44 cm⁻¹, moving the atoms mostly along a, with 67% of its kinetic energy on La and 26% on S (17% on S1). A mode can be low because its atoms are heavy, so these shares needn't show which atom is held most loosely.", "At 600 K its phonons are strongly damped. Heat then also shifts their frequencies, which is left out, and can change the value by a third or more.", "A separate calculation of its harmonic spectrum, by frozen waves, found no imaginary mode at its own wavevectors."]}, "run_times": {"this_property": ["Drawing of randomly displaced supercells: 2 s on 4 vCPUs (AMD EPYC).", "r²SCAN single point, 74 runs: from 13 s (60 atoms, 2×2×2 k-mesh) to 61 s (100 atoms, 12 k-points) on 16 vCPUs, summing to 29 min.", "r²SCAN DFPT permittivity and Born charges with their ground state (20 atoms, 36 k-points, further k-points of its own for the field's response): 40 s on 16 vCPUs (AMD EPYC).", "phono3py and FourPhonon, phonon Boltzmann transport with three-phonon scattering and randomly sampled four-phonon processes, after a fit of force constants to given forces (20 atoms, 315 three-phonon q-points): 6.0 min on 16 vCPUs (AMD EPYC).", "Together these used 9.5 vCPU-hours."]}}